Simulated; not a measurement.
{"formula": "LaRuSi2", "space_group": "P2_1/m", "property": "a calculation that gave no result", "of": {"calculation": "a search for hops corrected by DFT", "settings": {"ion": "Si", "by": "interstitial", "directions": 1}}, "method": {"name": "a search for hops corrected by DFT, for the crystal as relaxed in r²SCAN", "program": "UPET 0.3.1, and the DFT code"}, "structure": {"cell": {"a": 4.54, "b": 4.121, "c": 8.388, "beta": 102.69}, "sites": [["La", "2e", 0.0927, 0.25, 0.2017], ["Ru", "2e", 0.38, 0.25, 0.6106], ["Si", "2e", 0.4616, 0.25, 0.9077], ["Si", "2e", 0.8293, 0.25, 0.5062]], "relaxed_in": "r²SCAN", "starting_structure": "a calculated one from the Materials Project"}, "ground_state": {"method": "r²SCAN", "program": "dft", "energy_above_hull_meV_per_atom": 0, "magnetic_order": "none"}, "notes_on_the_results": {"notes": ["No barrier is given for interstitial Si, since DFT didn't settle the saddle in 10 steps from the learned potential's structure. The search ran in the learned potential PET-MAD, in a supercell of 48 atoms that repeats every 8.6 Å, with the crystal's lattice held. The interstitial is neutral, since the crystal is a metal. As the potential relaxes it in this supercell, without DFT, the interstitial can rest in several forms. Form A is at (0.59, 0.25, 0.24), with 2 Ru at 2.34 Å, 4 Si at 2.43 to 2.66 Å and 2 La at 2.69 to 2.74 Å. Form B, which is 0.76 eV higher, is at (0.06, 0.75, 0.21), with 3 Si at 2.41 to 2.58 Å, 2 Ru at 2.55 to 2.66 Å and 2 La at 2.65 Å. Form C, which is 0.76 eV higher, is a pair of Si atoms 2.15 Å apart that share one Si1 site. Energies are counted from the interstitial's lowest form, and the potential's values, in the same supercell, are in brackets. Those values, all of the potential's other figures below and the lengths of the hops come from structures that the potential relaxed and DFT didn't. The interstitial's hops calculated in r²SCAN are one from form A to form C, in which 2 atoms move together, by 1.59 and 1.02 Å, with its saddle at 1.07 eV (0.96); one from form C to form C, in which the interstitial only turns in place, 2 atoms moving by 0.85 and 0.85 Å, at 1.29 eV (0.81). DFT's steps broke off before they had settled the saddle at 1.29 eV, so that energy is only the last step's, and is no result. The potential's own energies, on structures that it relaxed and DFT didn't, give 0.96 eV in this supercell. DFT has no energy for the saddle that limits the path, so none of its figures counts as a value. In the supercell the potential has 0.96 eV for the saddle that limits its own easiest path, and on the same structures, with no atom moved, a second potential, PET-OMat, has 1.03 eV."]}, "run_times": {"this_calculation": ["The learned potential PET-MAD, relaxations and nudged elastic bands for an interstitial's hops, then single points of the smaller cell in PET-OMat (49 atoms, at least 18 paths, minima and saddles relaxed again with 289 atoms): 28 min on 16 vCPUs (AMD EPYC).", "The learned potential PET-MAD, finite-difference Hessian to precondition DFT's steps, 3 runs (49 atoms): 35 to 38 s each on 4 vCPUs (AMD EPYC), summing to 1.9 min.", "r²SCAN single point, 17 runs (49 atoms, 60 k-points): 29 s to 3.0 min each on 16 vCPUs, summing to 19 min.", "Together these used 13 vCPU-hours."]}}